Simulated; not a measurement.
{"formula": "Pd2Pt5Zn2", "space_group": "C2/m", "property": "orbital make-up of the electronic states", "method": {"name": "r²SCAN, with Löwdin's projections of the states", "program": "our DFT code", "known_error": "In our tests on 61 crystals, our DFT code and VASP agreed within 0.05 eV on a centre and 1 point on a share nine times in ten, but another choice of orbitals often changes a share by 10 to 60% of itself, and typically moves a centre by 0.1 eV, or by 0.3 for an early metal's d and 0.7 for a metal's p."}, "notes": ["Our DFT code projects the states on free atoms' orbitals, made orthogonal by Löwdin's method, and our own script averages over energy, so counts and shares are approximate.", "A shell's centre is the mean energy of the middle 80% of its filled states, over all its element's atoms, and its marks are the means around their 10% and 90% points. Its count includes its share of the bonds, so a formally empty shell has one too.", "In our tests against measurement (in arXiv:1505.05245 and arXiv:2007.11150), r²SCAN put the d states of Zn and Cd 1.6 to 3.2 eV too high.", "Energies are from the Fermi level, and states are counted down to −12 eV, or −17 for Zn 3d. A shell may have gaps between its marks, so its centre is a mean and needn't be a level. Weight in a distant band can pull a mark far out, and the centre too.", "Densities of states are of both spins, and are converged to about 5%, except beside narrow peaks and in dips. Those at the Fermi level are averaged over about 0.1 eV, so beside a steep edge they take in its tail.", "The rest of the states lies in shells that aren't named, such as most elements' outer s, or in no orbital, as between the atoms. Most metals' empty p shells aren't projected on, so their neighbours' counts and shares take in part of that weight.", "These states are calculated without spin–orbit coupling, which would split Pt 5d."], "values": {"filled_shells": {"Pd 4d": {"electrons_per_atom": 9.3, "centre_eV": -2.82, "lower_mark_eV": -5.2, "upper_mark_eV": -0.7}, "Pt 5d": {"electrons_per_atom": 9.1, "centre_eV": -3.11, "lower_mark_eV": -5.7, "upper_mark_eV": -0.7}, "Zn 3d": {"electrons_per_atom": 10.0, "centre_eV": -7.15, "lower_mark_eV": -7.5, "upper_mark_eV": -6.0}}, "states_at_the_fermi_level_per_eV_per_atom": 0.82, "mean_states_per_eV_per_atom_in_ranges_from_the_fermi_level": {"−1.5 to 0 eV": 1.21, "−0.3 to 0 eV": 0.87, "0 to 0.3 eV": 0.6, "0 to 1.5 eV": 0.39}, "shares_at_the_fermi_level_percent": {"Pt 5d": 62, "Pd 4d": 27, "the rest": 11}, "states_at_the_fermi_level_per_eV_per_atom_of_its_element": {"Pd 4d": 0.98, "Pt 5d": 0.91, "Zn 3d": 0.013}}, "structure": {"cell": {"a": 8.642, "b": 3.921, "c": 8.198, "beta": 106.76}, "sites": [["Pd", "4i", 0.3312, 0, 0.4396], ["Pt", "2a", 0, 0, 0], ["Pt", "4i", 0, 0, 0.6685], ["Pt", "4i", 0.3301, 0, 0.7896], ["Zn", "4i", 0.3401, 0, 0.118]], "relaxed_in": "r²SCAN", "starting_structure": "a calculated one from the Alexandria database"}, "ground_state": {"method": "r²SCAN", "program": "our DFT code", "energy_above_hull_meV_per_atom": 30, "magnetic_order": "none"}, "notes_on_the_results": {"notes": ["Within 1.5 eV of the Fermi level the density of states, per eV and atom and averaged over about 0.1 eV, is highest (1.54) at the lower end of that range. Within 1.5 eV of the Fermi level it is lowest (0.26) at +0.80 eV."]}, "run_times": {"this_property": ["Our DFT code, r²SCAN single point with density of states (9 atoms, 500 k-points, 3,249-point k-mesh for the density of states): 46 s on 16 vCPUs (AMD EPYC)."]}}